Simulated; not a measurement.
{"formula": "Y7CoI12", "space_group": "R-3", "property": "orbital make-up of the electronic states", "method": {"name": "r²SCAN+rVV10, with Löwdin's projections of the states", "program": "our DFT code", "known_error": "In our tests on 61 crystals, our DFT code and VASP agreed within 0.05 eV on a centre and 1 point on a share nine times in ten, but another choice of orbitals often changes a share by 10 to 60% of itself, and typically moves a centre by 0.1 eV, or by 0.3 for an early metal's d and 0.7 for a metal's p."}, "notes": ["Our DFT code projects the states on free atoms' orbitals, made orthogonal by Löwdin's method, and our own script averages over energy, so counts and shares are approximate.", "A shell's centre is the mean energy of the middle 80% of its filled states, over all its element's atoms, and its marks are the means around their 10% and 90% points. Its count includes its share of the bonds, so a formally empty shell has one too.", "Energies are from the valence-band top, and states are counted down to −12 eV, or −17 for Y 4d and I 5p. A shell may have gaps between its marks, so its centre is a mean and needn't be a level. Weight in a distant band can pull a mark far out, and the centre too.", "The shares of the highest filled and the lowest empty state are means over any states that are degenerate with them. Those within 0.3 eV can differ, since a flatter band nearby can outweigh that state.", "The rest of the states lies in shells that aren't named, such as most elements' outer s, or in no orbital, as between the atoms. Most metals' empty p shells aren't projected on, so their neighbours' counts and shares take in part of that weight.", "The d shell of Y is wide enough to take in part of the neighbours' states, so its weight in the filled states can be too high.", "These states are calculated without spin–orbit coupling, which would split I 5p."], "caution": "The crystal's structure or ground state is in some doubt; see the notes after the results.", "structure": {"cell": {"a": 15.338, "c": 10.704}, "sites": [["Y", "3a", 0, 0, 0], ["Y", "18f", 0.043, 0.1562, 0.3629], ["Co", "3b", 0, 0, 0.5], ["I", "18f", 0.0159, 0.5872, 0.1594], ["I", "18f", 0.0509, 0.1818, 0.8392]], "relaxed_in": "r²SCAN+rVV10", "starting_structure": "a calculated one from the Materials Cloud three-dimensional crystals database, as copied in the data set Massive Atomic Diversity"}, "values": {"filled_shells": {"Y 4d": {"electrons_per_atom": 2.0, "centre_eV": null, "lower_mark_eV": null, "upper_mark_eV": -0.1}, "Co 3d": {"electrons_per_atom": 7.8, "centre_eV": -1.65, "lower_mark_eV": -1.8, "upper_mark_eV": -1.5}, "I 5p": {"electrons_per_atom": 5.3, "centre_eV": -4.24, "lower_mark_eV": -5.4, "upper_mark_eV": -3.1}}, "shares_within_0.3_eV_of_the_valence_band_top_percent": {"Y 4d": 71, "I 5p": 8, "the rest": 21}, "shares_within_0.3_eV_of_the_conduction_band_bottom_percent": {"Y 4d": 79, "I 5p": 11, "Co 3d": 3, "the rest": 6}, "shares_of_the_highest_filled_state_percent": {"Y 4d": 70, "I 5p": 10, "the rest": 20}, "shares_of_the_lowest_empty_state_percent": {"Y 4d": 80, "I 5p": 13, "the rest": 7}}, "ground_state": {"method": "r²SCAN+rVV10", "program": "our DFT code", "energy_above_hull_meV_per_atom": 0, "magnetic_order": "none"}, "notes_on_the_results": {"notes": ["Part of Y 4d lies far down, among the s bands, which pull its lower mark down to −8.6 eV, and can pull its centre too, which comes out at −2.75 eV, so neither is given as a value.", "The remaining notes are on the crystal's structure and ground state.", "The ground state's band edges weren't searched for again with spin–orbit coupling, so its gap with that may be too wide.", "In r²SCAN+rVV10, a gap as narrow as this crystal's is often half the real one, or less."]}, "run_times": {"this_property": ["Our DFT code, r²SCAN+rVV10 single point with density of states (20 atoms, 4×4×4 k-mesh, 7×7×7 k-mesh for the density of states): 94 s on 16 vCPUs (AMD EPYC)."]}}